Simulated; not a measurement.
{"subject": "3C-SiC with O on 3.12% of the Si sites (1.5×10²¹ cm⁻³)", "series": ["Dopants on 3.12% of the Si sites of 3C-SiC (1.5×10²¹ cm⁻³)", "O on Si in 3C-SiC"], "host": {"name": "3C-SiC", "space_group": "F-43m", "conventional_vectors_ang": {"a": [4.357, 0.0, 0.0], "b": [0.0, 0.0, 4.357], "c": [0.0, -4.357, 0.0]}, "about": "Its lattice was relaxed beforehand in our DFT code, with r²SCAN.", "conduction_edge_at": "X", "valence_edge_at": "Γ"}, "cell": {"about": "One neutral dopant in a periodic cell with the undoped lattice, so the dopants form an ordered array, all of them substitutional, with no pairs, clusters or compensating defects. It doesn't show whether so much can be dissolved, or how much of it would be active in a real sample. In particular, one neutral dopant can't form a negative DX centre by taking another's electron.", "formula": "Si31C32O", "nearest_dopants_apart_ang": 8.7, "vectors_ang": [[8.713, 0.0, 0.0], [0.0, 8.713, 0.0], [0.0, 0.0, 8.713]]}, "structure": {"method": "r²SCAN in VASP 6.6.1 (our patched build), on a k-mesh of 3×3×3, through Γ, with our own optimiser. PBEsol first relaxed 6 starts with no symmetry in a cell of 64 atoms: the dopant on its site, with its neighbours moved out or in, with a bond broken in either of two ways, and shaken. r²SCAN then relaxed the lowest few there, each with the symmetry that it nearly had, and the best once more with no symmetry and a bond stretched. A form with less symmetry is taken only if it's lower by about 0.03 eV. In r²SCAN, a dopant whose valence differs from the replaced atom's began with a moment, and unless one is given lost it, or was lower without it. A hybrid's own relaxation, which wasn't run, might trap a carrier that this leaves free.", "known_error": "The search can miss a lower form for a dopant with two or more spare electrons. ", "site": "Si site, beside 4 C", "point_group": "mm2", "keeps_the_site's_symmetry": false, "dopant's_move_ang": 0.47, "bonds_ang": ["C 1.556", "C 1.556", "C 2.457", "C 2.457"], "moment_bohr_magnetons": 2.0, "the_replaced_atom's_bonds_ang": ["C 1.887", "C 1.887", "C 1.887", "C 1.887"], "atoms_near_the_dopant_ang": ["O 0.000 0.000 0.000", "C 0.699 -0.983 -0.983", "C 0.699 0.983 0.983", "C -1.718 -1.242 1.242", "C -1.718 1.242 -1.242", "Si 1.738 -0.037 2.180", "Si 1.738 0.037 -2.180", "Si 1.738 2.180 -0.037", "Si 1.738 -2.180 0.037", "Si -0.477 2.114 2.114", "Si -0.477 -2.114 -2.114", "Si -0.468 2.191 -2.191", "Si -0.468 -2.191 2.191", "C 2.837 -1.105 1.105", "C 2.837 1.105 -1.105", "Si -2.667 -0.001 2.193", "Si -2.667 0.001 -2.193", "Si -2.667 2.193 -0.001", "Si -2.667 -2.193 0.001", "C 0.624 -1.094 3.267", "C 0.624 1.094 -3.267", "C 0.624 3.267 -1.094", "C 0.624 -3.267 1.094", "C -1.552 -1.078 -3.256", "C -1.552 1.078 3.256", "C -1.552 3.256 1.078", "C -1.552 -3.256 -1.078", "Si 3.903 0.000 0.000", "C -3.737 -1.093 -1.093", "C -3.737 1.093 1.093"], "other_forms": [{"energy_over_it_eV": 0.43, "site": "Si site, beside 4 C", "point_group": "3m", "keeps_the_site's_symmetry": false, "dopant's_move_ang": 0.34, "bonds_ang": ["C 1.502", "C 2.170", "C 2.170", "C 2.170"]}, {"energy_over_it_eV": 0.57, "site": "Si site, beside 4 C", "point_group": "-43m", "keeps_the_site's_symmetry": true, "dopant's_move_ang": 0.0, "bonds_ang": ["C 1.948", "C 1.948", "C 1.948", "C 1.948"]}]}, "lattice_strain": {"method": "r²SCAN in VASP 6.6.1 (our patched build): the doped cell's stress, less the undoped cell's and corrected for the plane waves' cutoff and the forces left on its atoms, over the host's stiffness. This is the strain that would free the cell, to first order, averaged over the dopant's orientations. It includes the free carriers' own effect. The bands below are at the undoped lattice, and the gap's further change is the undoped host's under this strain, in r²SCAN.", "known_error": "Against measured lattices, for 17 dopants in Si, Ge, diamond, GaAs, GaSb and two oxides, the median error in the strain over the dopants' density was 0.25 Å³, or 9%, with every sign right, which passed our check. In those oxides, Nb's in SrTiO₃ was 1% too large, and Sn's in In₂O₃ 37% too small. It has no layered host.", "mean_linear_strain_percent": 0.07, "linear_strain_over_the_dopants'_density_ang3": 0.46, "gap's_further_change_eV": 0.001}, "bands": {"method": "Each method is a self-consistent run in VASP 6.6.1 (our patched build) on the structure above, with a Gaussian smearing of 0.08 eV and no spin–orbit coupling. Our own script unfolds its orbitals by projecting them on the host's Bloch states. A doped cell's band edge is where most of the weight of the host's edge state has gone, so the dopant's own states may lie in the gap beyond it. Where the dopant splits degenerate states, an edge or valley is the mean of those that fold onto one k-point of the cell. Changes are from the same cell with no dopant, and an edge's own shift is against the mean potential at the cores of the host's atoms beyond the dopant's neighbours. A share on an atom is that of the weight within all the atoms' spheres. Carriers count as free where over half of their orbital (or 35%, if that gives a whole number of them) lies on the host's few states nearest the edge, or nearly all on its nearest dozen, and the edge itself holds some. Two filled orbitals that share one such state evenly count as one. The plane waves reach 430 eV, with the PAW files C_GW, O_GW and Si_GW. The array folds host states near the conduction edge onto each other, and the dopant's self-consistent potential mixes them. The scattering potential is the root-mean-square matrix element between those that first become nearly level, about 0.00 eV from the edge and 1.44 Å⁻¹ apart, times the cell's volume. Where a second band is nearly level at the same wavevector, the mean includes the element with it too, which may be zero by symmetry. In the Born approximation the rate of scattering between them goes as its square. It isn't a mobility, and says nothing of scattering between other states. It's left out where the dopant mixes them strongly with further levels. Levels are from the doped cell's valence edge, and their ranges are over the k-points that were run. The dopant's own are the states with over a quarter of their weight on it, within the energies that were looked at.", "known_error": "Which of a dopant's carriers are bound, and its own levels, weren't checked against measurements, and one dopant in a cell can't be a mixture of charge states. Mo on 6.25% of In₂O₃'s In sites has no free electrons here in HSE06, though measured Mo-doped films have 2 to 5×10²⁰ cm⁻³. In our tests on F in ZnO and Al in Si, a cutoff of 620 eV with finer grids moved the meta-GGAs' change of gap, Fermi level and mass by at most 1%. For Al in 54 atoms of Si, a finer k-mesh moved HSE06's by 3%, 1% and under 1%. The array's shape matters. For 147 dopants in two shapes of cell, scaled to one concentration, r²SCAN's change of gap differed by a median of 0.012 eV (28% of it), and for one in ten by over 0.04 eV, or more than its own size.", "HSE06, a screened hybrid": {"k_mesh": "2×2×2, shifted off Γ", "spin": "It was started with a moment, and the array's moments are all parallel. An edge's level is the two spins' mean.", "outcome": "It gives no free carriers.", "moment_bohr_magnetons": {"cell": 2.0, "in_the_dopant's_sphere": 0.12, "in_its_neighbours'": 0.78}, "undoped_gap_eV": 2.223, "gap_change_eV": 0.214, "conduction_edge": {"shift_eV": 0.203, "weight_kept_percent": 92, "on_the_dopant_percent": 1.3, "minority_spin_over_majority_eV": -0.016}, "valence_edge": {"shift_eV": -0.011, "weight_kept_percent": 88, "on_the_dopant_percent": 4.2, "split_in_the_majority_spin_between": [{"shift_eV": -0.128, "weight_percent": 31}, {"shift_eV": 0.015, "weight_percent": 57}], "minority_spin_over_majority_eV": 0.049}, "gap_between_the_cell's_filled_and_empty_bands_at_the_k_points_run_eV": 1.498, "scattering_potential_for_electrons_eV_ang3": 18.0, "impurity_bands_in_the_gap": [{"spin": "majority", "range_at_its_few_k_points_eV": [0.32, 0.55], "on_the_dopant_percent": 20, "on_its_neighbours_percent": 44, "can_hold_electrons": 1}, {"spin": "minority", "range_at_its_few_k_points_eV": [2.05, 2.44], "on_the_dopant_percent": 9, "on_its_neighbours_percent": 44, "can_hold_electrons": 1}], "energies_looked_at_eV": [-1.0, 5.9], "notes": ["The cell's own gap is narrower than that between these edges, since other states lie between them.", "Its k-mesh is too coarse to give a wide band's mean level or filling, and may part one such band into several entries."]}, "r²SCAN, a meta-GGA": {"k_mesh": "6×6×6, shifted off Γ", "spin": "It was started with a moment, and the array's moments are all parallel. An edge's level is the two spins' mean.", "outcome": "It gives no free carriers.", "moment_bohr_magnetons": {"cell": 2.0, "in_the_dopant's_sphere": 0.13, "in_its_neighbours'": 0.8}, "undoped_gap_eV": 1.72, "gap_change_eV": 0.192, "conduction_edge": {"shift_eV": 0.196, "weight_kept_percent": 90, "on_the_dopant_percent": 1.7, "minority_spin_over_majority_eV": -0.025}, "valence_edge": {"shift_eV": 0.004, "weight_kept_percent": 88, "on_the_dopant_percent": 4.7, "split_in_the_minority_spin_between": [{"shift_eV": -0.085, "weight_percent": 31}, {"shift_eV": 0.029, "weight_percent": 30}, {"shift_eV": 0.148, "weight_percent": 26}], "minority_spin_over_majority_eV": 0.04}, "gap_between_the_cell's_filled_and_empty_bands_at_the_k_points_run_eV": 0.718, "scattering_potential_for_electrons_eV_ang3": 19.0, "impurity_bands_in_the_gap": [{"spin": "majority", "mean_eV": 0.05, "range_eV": [-0.15, 0.16], "filled_percent": 100, "on_the_dopant_percent": 15, "on_its_neighbours_percent": 37, "can_hold_electrons": 1}, {"spin": "majority", "mean_eV": 0.49, "range_eV": [0.38, 0.67], "filled_percent": 100, "on_the_dopant_percent": 23, "on_its_neighbours_percent": 43, "can_hold_electrons": 1}, {"spin": "minority", "mean_eV": 1.66, "range_eV": [1.39, 1.78], "filled_percent": 0, "on_the_dopant_percent": 9, "on_its_neighbours_percent": 44, "can_hold_electrons": 1}], "energies_looked_at_eV": [-1.1, 5.4], "notes": ["The cell's own gap is narrower than that between these edges, since other states lie between them."]}, "TASK, a meta-GGA made for band gaps": {"k_mesh": "6×6×6, shifted off Γ", "spin": "It was started with a moment, and the array's moments are all parallel. An edge's level is the two spins' mean.", "outcome": "It gives no free carriers.", "moment_bohr_magnetons": {"cell": 2.0, "in_the_dopant's_sphere": 0.14, "in_its_neighbours'": 0.85}, "undoped_gap_eV": 1.99, "gap_change_eV": 0.193, "conduction_edge": {"shift_eV": 0.209, "weight_kept_percent": 89, "on_the_dopant_percent": 1.5, "split_in_the_minority_spin_between": [{"shift_eV": 0.174, "weight_percent": 57}, {"shift_eV": 0.229, "weight_percent": 32}], "minority_spin_over_majority_eV": -0.031}, "valence_edge": {"shift_eV": 0.016, "weight_kept_percent": 87, "on_the_dopant_percent": 4.9, "split_in_the_minority_spin_between": [{"shift_eV": -0.069, "weight_percent": 31}, {"shift_eV": 0.049, "weight_percent": 30}, {"shift_eV": 0.186, "weight_percent": 26}], "minority_spin_over_majority_eV": 0.063}, "gap_between_the_cell's_filled_and_empty_bands_at_the_k_points_run_eV": 0.857, "scattering_potential_for_electrons_eV_ang3": 21.0, "impurity_bands_in_the_gap": [{"spin": "majority", "mean_eV": 0.09, "range_eV": [-0.12, 0.21], "filled_percent": 100, "on_the_dopant_percent": 15, "on_its_neighbours_percent": 39, "can_hold_electrons": 1}, {"spin": "majority", "mean_eV": 0.54, "range_eV": [0.42, 0.72], "filled_percent": 100, "on_the_dopant_percent": 23, "on_its_neighbours_percent": 43, "can_hold_electrons": 1}, {"spin": "minority", "mean_eV": 1.85, "range_eV": [1.58, 1.98], "filled_percent": 0, "on_the_dopant_percent": 9, "on_its_neighbours_percent": 45, "can_hold_electrons": 1}], "energies_looked_at_eV": [-1.1, 5.7], "notes": ["The cell's own gap is narrower than that between these edges, since other states lie between them."]}, "LAK, a meta-GGA made for gaps and bonding": {"k_mesh": "6×6×6, shifted off Γ", "spin": "It was started with a moment, and the array's moments are all parallel. An edge's level is the two spins' mean.", "outcome": "It gives no free carriers.", "moment_bohr_magnetons": {"cell": 2.0, "in_the_dopant's_sphere": 0.13, "in_its_neighbours'": 0.81}, "undoped_gap_eV": 2.134, "gap_change_eV": 0.177, "conduction_edge": {"shift_eV": 0.188, "weight_kept_percent": 91, "on_the_dopant_percent": 1.4, "minority_spin_over_majority_eV": -0.018}, "valence_edge": {"shift_eV": 0.012, "weight_kept_percent": 87, "on_the_dopant_percent": 4.9, "split_in_the_minority_spin_between": [{"shift_eV": -0.082, "weight_percent": 31}, {"shift_eV": 0.036, "weight_percent": 30}, {"shift_eV": 0.167, "weight_percent": 26}], "minority_spin_over_majority_eV": 0.042}, "gap_between_the_cell's_filled_and_empty_bands_at_the_k_points_run_eV": 0.988, "scattering_potential_for_electrons_eV_ang3": 17.0, "impurity_bands_in_the_gap": [{"spin": "majority", "mean_eV": 0.15, "range_eV": [-0.04, 0.26], "filled_percent": 100, "on_the_dopant_percent": 16, "on_its_neighbours_percent": 42, "can_hold_electrons": 1}, {"spin": "majority", "mean_eV": 0.6, "range_eV": [0.49, 0.77], "filled_percent": 100, "on_the_dopant_percent": 23, "on_its_neighbours_percent": 44, "can_hold_electrons": 1}, {"spin": "minority", "mean_eV": 2.02, "range_eV": [1.76, 2.12], "filled_percent": 0, "on_the_dopant_percent": 9, "on_its_neighbours_percent": 45, "can_hold_electrons": 1}], "energies_looked_at_eV": [-1.1, 5.8], "notes": ["The cell's own gap is narrower than that between these edges, since other states lie between them."]}, "agreement": "The methods agree on the number of free carriers. At the undoped lattice the gap widens in HSE06, r²SCAN, TASK and LAK."}, "run_times": ["PBEsol relaxation of a doped cell in VASP, 6 runs (64 atoms): 263 to 667 s each on 8 vCPUs (AMD EPYC).", "r²SCAN relaxation of a doped cell in VASP, 5 runs (64 atoms): 334 to 1,147 s each on 16 vCPUs (AMD EPYC, Intel Xeon).", "r²SCAN relaxation of a doped cell in VASP (64 atoms): 1,406 s on 32 vCPUs (Intel Xeon).", "r²SCAN stress of the doped cell in VASP (64 atoms): 818 s on 32 vCPUs (Intel Xeon).", "r²SCAN stress of the undoped cell in VASP (64 atoms): 583 s on 8 vCPUs (AMD EPYC).", "r²SCAN bands of the doped cell in VASP (64 atoms): 1,145 s on 32 vCPUs (Intel Xeon).", "r²SCAN bands of the undoped cell in VASP (64 atoms): 309 s on 32 vCPUs (AMD EPYC).", "TASK bands of the doped cell in VASP (64 atoms): 1,951 s on 32 vCPUs (AMD EPYC).", "TASK bands of the undoped cell in VASP (64 atoms): 179 s on 32 vCPUs (AMD EPYC).", "LAK bands of the doped cell in VASP (64 atoms): 1,117 s on 32 vCPUs (AMD EPYC).", "LAK bands of the undoped cell in VASP (64 atoms): 204 s on 32 vCPUs (AMD EPYC).", "HSE06 bands of the doped cell in VASP (64 atoms): 962 s on 32 vCPUs (Intel Xeon).", "HSE06 bands of the undoped cell in VASP (64 atoms): 603 s on 32 vCPUs (AMD EPYC)."]}